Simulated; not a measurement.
{"formula": "EuAl3(BO3)4", "space_group": "C2", "property": "surface energy and band edges", "of": {"face": "(1 1 0)", "terminations": ["O, with O at 0.14 Å and Al at 0.49 Å beneath it as cut", "O, with O at 0.76 Å, B at 0.93 Å and EuO at 1.13 Å beneath it as cut"]}, "method": {"name": "r²SCAN on a slab, with HSE06 for the band edges that are marked so", "program": "dft", "known_error": "Magnets with a gap are untested, and on ten faces of other crystals ionisation energies were on average 0.8 eV too low in r²SCAN and 0.4 eV off in HSE06, and up to 1.7 and 1.1 too low."}, "notes": ["The slab was started in the crystal's magnetic order, and no other was tried at the face.", "Its f electrons can settle in other orbitals than the crystal's, which isn't checked directly. In our tests that moved a metal's surface energy by about 0.1 J/m², and made an oxide's far too high.", "The band edges given are the crystal's own.", "The surface stress is rough: in our test on one face of a metal, it went from 0.8 to 1.9 N/m with the mesh and the thickness.", "The moments are sizes, for each element's outermost atoms, however deep those lie. Each is within a sphere whose radius is about 0.4 of its atom's shortest bond, so a change in that bond at the face changes the value by that alone.", "The cut breaks 8.9 Al–O (1.84 to 1.94 Å) and 5.9 Eu–O (2.36 to 2.84 Å) bonds per nm², for the two new faces together.", "The slab's two sides differ, so its energy and stress are their means, and any pair of numbers is in the order of the terminations.", "The slab's atoms weren't shaken in DFT, so any distortion that orders the orbitals at the face may have been missed. In our tests with a U on six faces whose ions have a choice of orbitals, shaking lowered two surface energies, by 12 and 23%.", "The slab is bare and stoichiometric. A learned potential (PET-OMat) chose its cut and starting positions, from which r²SCAN relaxed it, with its middle held. A reconstruction may have been missed.", "The remaining notes are on the crystal's structure and ground state.", "r²SCAN puts Eu's filled 4f levels too high, which narrows the gap of a compound of divalent Eu or closes it, and its volume can be 5% too small. It also binds trivalent Eu too weakly, by about 0.6 eV for each Eu atom beyond its usual error, in our test against measurement.", "Beside the open 4f shell of trivalent Ce, Eu or Yb, the gap in r²SCAN usually opens at the 4f levels, and was 4 to 8 times too narrow in our tests on five oxides.", "r²SCAN can choose the wrong magnetic order, or give one to a crystal that really has none."], "caution": "Some of these results are doubtful; see the notes after them.", "values": {"mean_surface_energy_J_per_m2": 0.94, "ionisation_energy_eV": [7.38, 7.12], "electron_affinity_eV": [7.0, 6.74], "ionisation_energy_hse06_eV": [9.56, 7.89], "electron_affinity_hse06_eV": [6.63, 4.96], "work_function_eV": [6.83, 6.58], "mean_tensile_surface_stress_averaged_over_directions_N_per_m": 2.9, "outer_atoms_move_out_from_slab_middle_A": [{"O": -0.12}, {"O": 0.01}], "moment_within_spheres_of_topmost_atoms_μB": [{"Eu": 6.06}, {"Eu": 6.01}], "their_moment_within_spheres_in_the_crystal_μB": [{"Eu": 5.97}, {"Eu": 5.97}]}, "structure": {"cell": {"a": 7.308, "b": 9.226, "c": 5.925, "beta": 114.28}, "sites": [["Eu", "2a", 0, 0, 0], ["Al", "2a", 0, 0.5759, 0], ["Al", "4c", 0.2191, 0.2378, 0.5493], ["B", "2b", 0, 0.519, 0.5], ["B", "2b", 0, 0.9587, 0.5], ["B", "4c", 0.2175, 0.2945, 0.0569], ["O", "2b", 0, 0.1084, 0.5], ["O", "2b", 0, 0.3689, 0.5], ["O", "4c", 0.074, 0.5931, 0.3518], ["O", "4c", 0.1031, 0.8898, 0.3863], ["O", "4c", 0.1703, 0.2135, 0.2174], ["O", "4c", 0.1985, 0.442, 0.0362], ["O", "4c", 0.2, 0.728, 0.0897]], "relaxed_in": "r²SCAN", "starting_structure": "a calculated one from the Materials Project", "slab": {"atoms": 60, "thickness_A": 16.2, "surface_cell": {"a": 5.88, "b": 5.92, "gamma": 104.8}}}, "ground_state": {"method": "r²SCAN", "program": "dft", "energy_above_hull_meV_per_atom": 0, "magnetic_order": "ferromagnetic", "kind_of_order_is_decided_in_this_method": false}, "notes_on_the_results": {"notes": ["The slab has next to no gap. That may be because its faces have states of their own or charge passes between them, but also because its d or f electrons have filled other orbitals than in the crystal, so all its values are doubtful.", "In the slab's middle the Fermi level lies 0.2 eV above the crystal's gap. In a thick crystal, charge would pass between the face and the inside and bend the bands, so the ionisation energy and the affinity may be too high by about as much.", "HSE06 was run on a mesh that is coarse for a slab with no gap, so its band edges are less sure.", "HSE06 changes the step in potential across the face by 1.2 eV, far more than usual, so its band edges are less sure.", "Another cut of this face gives 0.93 J/m², as the mean of its two sides.", "The remaining notes are on the crystal's structure and ground state.", "The crystal's relaxation began in space group R32 with 20 atoms in the primitive cell, and didn't keep that symmetry.", "Its Eu has a moment of about 6 μB, which marks it as trivalent, or nearly so. The real trivalent ion has no moment in its ground state, since its orbital moment, which is left out here, cancels its spin. r²SCAN also puts its one empty majority-spin 4f level at or just above the Fermi level, which closes any real gap or makes it far too narrow.", "The magnetic order is undecided, since the lowest states are too close to rank with confidence."]}, "run_times": {"this_property": ["The learned potential PET-OMat, first guess at the structure, which DFT may not use (20 atoms): 13 s on 4 vCPUs (AMD EPYC).", "The learned potential PET-OMat, screening and relaxations of candidate slabs, 4 runs: from 3.6 min (at most 96 atoms, 1 face) to 10 min (at most 200 atoms, 3 faces) on 16 vCPUs (AMD EPYC), summing to 26 min.", "r²SCAN single point, 23 runs (spin-polarised): from 21 s (20 atoms, 175 k-points) to 5.7 min (60 atoms, 100 k-points, cell with vacuum) on 16 vCPUs (AMD EPYC), summing to 59 min.", "r²SCAN relaxation in a fixed cell, 11 runs (spin-polarised, cell with vacuum): from 75 s (40 atoms, 16 k-points, 5 steps) to 4.1 min (60 atoms, 49 k-points, 6 steps) on 16 vCPUs (AMD EPYC), summing to 25 min.", "r²SCAN single point with band energies, 5 runs (spin-polarised): from 12 s (20 atoms, 96 k-points, bands at 1 k-point) to 6.2 min (60 atoms, 100 k-points, bands at 38 k-points, cell with vacuum) on 16 vCPUs (AMD EPYC), summing to 24 min.", "r²SCAN single point with band energies (20 atoms, 36 k-points, bands at 1 k-point, spin-polarised): 19 s on 4 vCPUs (AMD EPYC).", "HSE06 single point with band energies (20 atoms, 36 k-points, bands at 5 k-points, spin-polarised): 51 s on 16 vCPUs (AMD EPYC).", "HSE06 single point, 4 runs (spin-polarised, cell with vacuum): from 3.9 min (40 atoms, 16 k-points) to 4.7 min (80 atoms, 6 k-points) on 16 vCPUs (AMD EPYC), summing to 17 min.", "Together these used 41 vCPU-hours.", "These runs were for 4 cuts of its faces together."]}}